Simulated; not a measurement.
{"formula": "AgRhSnS3", "space_group": "Cmcm", "property": "Mössbauer parameters", "of": {"nucleus": "119Sn"}, "method": {"name": "r²SCAN", "program": "dft", "known_error": "In our tests its isomer shifts missed 27 measured ones by 0.12 mm/s on average, and its splittings were typically a quarter off, and too large for tin(II)."}, "notes": ["The parameters are for atoms at rest. Velocities are for the γ ray of 23.87 keV. The splitting has the sign of eQVzz, for the excited level's tabulated quadrupole moment Q of −132 mb (Stone, IAEA, INDC(NDS)-0833, 2021).", "The isomer shift is against CaSnO₃ or SnO₂, from the density at the nucleus by a straight line that is fitted to the measured shifts of 27 sites. How well it ranks similar crystals hasn't been tested.", "Spin–orbit coupling is left out, which can move the gradients at and beside Sn. In our tests it moved some heavy elements' by next to nothing, and Bi's in Bi₂Se₃ by over half.", "The remaining notes are on the crystal's structure and ground state.", "r²SCAN puts Cu's and Ag's filled d levels too high, so such a compound's gap is typically 0.6 to 1.1 eV too narrow, and can close."], "values": {"sites": {"Sn": {"isomer_shift_mm_per_s": 2.19, "quadrupole_splitting_mm_per_s": 1.61, "Vzz_1e21_V_per_m2": -19.3, "asymmetry": 0.17, "Vzz_axis": "along b"}}}, "structure": {"cell": {"a": 3.597, "b": 15.237, "c": 9.158}, "sites": [["Ag", "4c", 0, 0.3072, 0.25], ["Rh", "4a", 0, 0, 0], ["Sn", "4c", 0, 0.6631, 0.25], ["S", "4c", 0, 0.0427, 0.25], ["S", "8f", 0, 0.3975, 0.0247]], "relaxed_in": "r²SCAN", "starting_structure": "a calculated one from the Open Quantum Materials Database"}, "ground_state": {"method": "r²SCAN", "program": "dft", "energy_above_hull_meV_per_atom": 108, "magnetic_order": "none"}, "notes_on_the_results": {"notes": ["By Löwdin's projections, Sn's valence shell holds 1.54 s and 2.16 p electrons, of which the p orbital along the axis of Vzz holds 0.91 electrons, and the two across it 0.62 each on average. These counts move charge from anions to cations, so they compare only between sites with like neighbours, and to about 0.03 electron. In our tests such counts followed large changes of a gradient, but not always those of about 10%. In a few test crystals an s electron was worth about +3.6 mm/s of shift, and a p electron −0.4."]}, "run_times": {"this_property": ["r²SCAN single point with electric field gradients, 2 runs (12 atoms): 12 s (432 k-points) and 17 s (900 k-points) on 16 vCPUs (AMD EPYC).", "r²SCAN single point (12 atoms, 432 k-points): 15 s on 16 vCPUs (AMD EPYC).", "Together these used 12 vCPU-minutes."]}}